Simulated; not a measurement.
{"formula": "Nb2VZn", "space_group": "P4/mmm", "property": "plasma frequency and Fermi velocity", "method": {"name": "r²SCAN", "program": "The DFT code and BoltzTraP2 26.3.1", "known_error": "In our tests on 28 metals, its plasma frequencies missed the measured ones by 13% in the median and were mostly too high, most of all in the magnets Fe and FeSn, at 1.7 and 2.6 times the measured."}, "notes": ["BoltzTraP2 interpolated the bands from 720 irreducible k-points. The sums over the Fermi surface are at 300 K, without spin–orbit coupling. The plasma frequency is Drude's, unscreened. All electrons are taken to have one mean free path λ, which isn't calculated. Correlations that make electrons heavier are left out."], "structure": {"cell": {"a": 3.25, "c": 5.997}, "sites": [["Nb", "2g", 0, 0, 0.242], ["V", "1c", 0.5, 0.5, 0], ["Zn", "1d", 0.5, 0.5, 0.5]], "relaxed_in": "r²SCAN", "starting_structure": "a calculated one from the Alexandria database"}, "values": {"plasma_frequency_eV": 4.7, "rms_fermi_velocity_1e5_m_per_s": 3.95, "resistivity_times_mean_free_path_1e-16_ohm_m2": 9.22, "lowest_plasma_frequency_eV": 4.31, "highest_plasma_frequency_eV": 4.88, "resistivity_times_mean_free_path_along_best_axis_1e-16_ohm_m2": 8.31, "resistivity_times_mean_free_path_along_worst_axis_1e-16_ohm_m2": 11.8}, "ground_state": {"method": "r²SCAN", "program": "dft", "energy_above_hull_meV_per_atom": 92, "magnetic_order": "none"}, "notes_on_the_results": {"notes": ["The plasma frequency is 4.88 eV in the ab plane and 4.31 along c, with a root mean square of 4.70. On their own k-mesh, these sums have 0.86 states per eV and atom at the Fermi level.", "The resistivity times λ is 8.31 × 10⁻¹⁶ Ω m² in the ab plane and 11.8 along c, with a harmonic mean of 9.22."]}, "run_times": {"this_property": ["r²SCAN single point with band energies, 5 runs (4 atoms, 720 k-points): from 10 s (bands at 126 k-points) to 22 s (bands at 720 k-points) on 4 vCPUs (Intel Xeon), summing to 84 s.", "BoltzTraP2, band interpolation and Boltzmann transport, 3 runs (4 atoms, 4 bands): from 4 s (126 irreducible k-points) to 9 s (720 irreducible k-points) on 4 vCPUs (AMD EPYC), summing to 18 s.", "Together these used 6.8 vCPU-minutes."]}}